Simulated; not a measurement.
{"formula": "Ba6BiTe2I3", "space_group": "C2/m", "property": "relaxed structure and formation energy", "method": {"name": "r²SCAN+rVV10", "program": "our DFT code"}, "notes": ["A learned potential took the relaxation's first steps, and DFT finished it. No distortion of lower symmetry was looked for, except any that an order of spins or orbitals brings, so the crystal may be unstable against one.", "The values with spin–orbit coupling rest on a further run, with no atom moved. All the others leave it out. In our tests on six compounds, our DFT code and VASP differed by 0.01 eV per atom on average in the coupling's effect on the formation energy.", "The hull is built from a list of measured and predicted phases of these elements, in the same method. Most of those were relaxed by a learned potential and then loosely by DFT, which in a few left the potential's cell as it was.", "Without spin–orbit coupling, which lowers free atoms of Tl, Pb, Bi and Po, the cohesive energy is too high.", "The states at the Fermi level are averaged over about 0.1 eV.", "A label such as Ba1 counts that element's sites, in the structure's order.", "Our list of phases has no other structure of this formula, so none was compared."], "structure": {"cell": {"a": 8.648, "b": 14.976, "c": 8.533, "beta": 109.78}, "sites": [["Ba", "4i", 0.254, 0, 0.7668], ["Ba", "8j", 0.2432, 0.1659, 0.2321], ["Bi", "2a", 0, 0, 0], ["Te", "4g", 0, 0.3334, 0], ["I", "2d", 0, 0.5, 0.5], ["I", "4h", 0, 0.1674, 0.5]], "relaxed_in": "r²SCAN+rVV10", "before_relaxation": {"source": "a calculated one from the Alexandria database", "space_group": "C2/m", "cell": {"a": 8.739, "b": 15.121, "c": 8.685, "beta": 109.56}, "sites": [["Ba", "4i", 0.2551, 0, 0.7698], ["Ba", "8j", 0.2423, 0.166, 0.2291], ["Bi", "2a", 0, 0, 0], ["Te", "4g", 0, 0.3336, 0], ["I", "2d", 0, 0.5, 0.5], ["I", "4h", 0, 0.1672, 0.5]]}}, "values": {"formation_energy_eV_per_atom": -1.787, "energy_above_hull_meV_per_atom": 0, "cohesive_energy_eV_per_atom": 3.89, "band_gap_eV": 0.0, "states_at_fermi_level_per_eV_per_atom": 0.38, "unenhanced_sommerfeld_coefficient_mJ_per_K2_per_mol_of_atoms": 0.9, "density_g_per_cm3": 5.33, "volume_Å3_per_atom": 43.33, "magnetic_order": "none", "formation_energy_with_spin_orbit_eV_per_atom": -1.776, "band_gap_with_spin_orbit_eV": 0.0, "states_at_fermi_level_with_spin_orbit_per_eV_per_atom": 0.38, "dimensions_of_bonding": 3, "is_polar": false, "nearest_neighbours_Å": {"Ba–Bi": 3.42, "Ba–Te": 3.44, "Ba–I": 3.59}, "neighbours": {"Ba1": "1 Bi at 3.43 Å, 2 Te at 3.44 Å and 3 I (2 at 3.59 and 1 at 3.60 Å)", "Ba2": "1 Bi at 3.42 Å, 2 Te at 3.44 Å and 3 I (2 at 3.59 and 1 at 3.60 Å)", "Bi": "6 Ba (4 at 3.42 and 2 at 3.43 Å) [octahedron, angles 87 to 93°]", "Te": "6 Ba at 3.44 Å", "I1": "6 Ba (4 at 3.59 and 2 at 3.60 Å)", "I2": "6 Ba (4 at 3.59 and 2 at 3.60 Å)"}, "lowest_mixture_of_other_formulas": [{"formula": "Ba3BiI2", "space_group": "Immm", "share_of_atoms": 0.5, "formation_energy_eV_per_atom": -1.604, "structure_is_from": "OQMD"}, {"formula": "Ba3Te2I", "space_group": "Immm", "share_of_atoms": 0.5, "formation_energy_eV_per_atom": -1.966, "structure_is_from": "Alexandria"}], "energy_above_that_mixture_meV_per_atom": -2}, "notes_on_the_results": {"notes": ["Through its 2 Te and 3 I, each Ba shares edges with 8 Ba, and corners with 9 Ba (Ba–Te/I–Ba 86 to 180°). That count leaves out Bi.", "The formation energy is relative to bcc Ba, rhombohedral Bi, trigonal Te and solid I₂.", "The relaxed crystal is itself among the listed phases, one from Alexandria.", "No moments survive from a start with parallel spins."], "on_the_method": {"known_error": "On compounds with a large volume per atom in our tests, it missed measured formation enthalpies by 0.06 eV per atom and volumes by 1.7% on average. Its competing phases and elements may have used any of our builds. Put on one zero, their energies agreed within 0.13 meV per atom in nine of ten, but about one magnetic run in fifty ended in another state."}}, "run_times": {"relaxation_and_ground_state": ["The learned potential PET-MAD, first guess at the structure, which DFT may not use (12 atoms): 15 s on 4 vCPUs (AMD EPYC).", "Our DFT code, r²SCAN+rVV10 single point, 3 runs (12 atoms): from 5 s (3×3×3 k-mesh, spin-polarised) to 9 s (4×4×4 k-mesh, light settings) on 16 vCPUs, summing to 23 s.", "Our DFT code, r²SCAN+rVV10 relaxation, 2 runs (12 atoms): 28 s (80 k-points, 6 steps) and 36 s (192 k-points, 3 steps) on 16 vCPUs (Intel Xeon).", "Our DFT code, r²SCAN+rVV10 single point with band energies (12 atoms, 96 k-points, bands at 160 k-points): 51 s on 16 vCPUs (Intel Xeon).", "Our DFT code, r²SCAN+rVV10 single point with density of states (12 atoms, 36 k-points, 288-point k-mesh for the density of states): 23 s on 16 vCPUs (AMD EPYC).", "Our DFT code, r²SCAN+rVV10+SOC single point with density of states (12 atoms, 36 k-points, 288-point k-mesh for the density of states): 55 s on 16 vCPUs (Intel Xeon).", "Together these used 59 vCPU-minutes."]}}